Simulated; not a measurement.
{"formula": "Pd3Cu12Au", "space_group": "P4/mmm", "property": "optical response and colour of a metal", "method": {"name": "r²SCAN", "program": "dft", "known_error": "In our tests on 21 metals, its reflectance near 633 nm missed the measured one by 4 percentage points in the median, but by 19 to 28 in copper, TiN and AuAl₂, and in an earlier test by 38 in VN."}, "notes": ["The spectrum is that of independent particles, without local fields or spin–orbit coupling. The free electrons' damping isn't calculated, but taken as 0.1 eV. The transitions between bands are smeared by 0.1 eV, and their lifetimes, which would smooth peaks and dips, are left out.", "A reflectance is a flat surface's at normal incidence, and the colour is that of its mirror reflection in daylight. They and ε are means over polarisations. The film is free-standing and has that mean ε, and the sunlight is AM1.5G. The sphere is far smaller than the wavelength, and a value for a range is a mean over photon energy.", "r²SCAN puts the filled d bands of Cu too high, so any transitions from them begin too low, in a true metal by some tenths of an eV.", "The lowest plasmon is taken as the first energy at which ε₁ rises through zero with an ε₂ under 2, or under 5 if that zero is sharp."], "structure": {"cell": {"a": 3.687, "c": 14.756}, "sites": [["Pd", "1a", 0, 0, 0], ["Pd", "2g", 0, 0, 0.2479], ["Cu", "1c", 0.5, 0.5, 0], ["Cu", "1d", 0.5, 0.5, 0.5], ["Cu", "2h", 0.5, 0.5, 0.2473], ["Cu", "4i", 0, 0.5, 0.1238], ["Cu", "4i", 0, 0.5, 0.3713], ["Au", "1b", 0, 0, 0.5]], "relaxed_in": "r²SCAN", "starting_structure": "a calculated one from the Alexandria database"}, "values": {"unscreened_plasma_energy_of_free_electrons_eV": 6.68, "least_unscreened_plasma_energy_over_polarisations_eV": 6.53, "polarisation_of_plasmon_and_onset": "none, as they are those of the mean ε", "lowest_plasmon_eV": null, "interband_onset_eV": null, "reflectance_percent": {"450 nm": 57, "550 nm": 64, "633 nm": 69, "650 nm": 70}, "permittivity_at_633_nm": {"ε1": -12, "ε2": 15}, "interband_ε2": {"0.5 eV": 34, "0.75 eV": 32, "1 eV": 33, "1.25 eV": 24, "1.5 eV": 20, "2 eV": 14, "3 eV": 9.0, "5 eV": 5.3}, "plasmonic_quality_−ε1/ε2_at_633_nm": 0.83, "colour_CIELAB": {"L*": 84, "a*": 2, "b*": 7, "C*": 7}, "sunlight_absorbed_by_an_opaque_piece_percent": 29, "daylight_through_a_10_nm_film_percent": 31, "width_of_hyperbolic_range_eV": 0.0, "absorption_of_a_small_sphere_in_water_um2_per_um3": {"400 to 700 nm": 21, "700 to 1350 nm": 3.9}, "mean_interband_ε2_from_800_to_2500_nm": 29}, "ground_state": {"method": "r²SCAN", "program": "dft", "energy_above_hull_meV_per_atom": 1, "magnetic_order": "none"}, "notes_on_the_results": {"notes": ["The free electrons' plasma energy is 6.68 eV (6.8 across c and 6.5 along c). The mean ε₁ first rises through zero at 7.75 eV, but with an ε₂ of 3.0 that is too damped to count as a plasmon. With such a loss a zero counts only if its width is under a fifth of its energy, and this one's width is more than that energy. The mean ε has no plasmon up to 24 eV.", "The mean ε₂ of the transitions between bands is already over 1 at 0.3 eV, the lowest energy that is looked at, so no onset is given.", "The absorption of a small sphere of it in water has no strong, clear peak between 0.5 and 5 eV, but rises to 78 μm² per μm³ by 5 eV. The sphere's plasmon needs ε₁ near −3.5 and a small ε₂.", "From 7.74 eV to 8 eV, the highest that is looked at, ε₁ is negative for one polarisation and positive for another. But to count as hyperbolic it has to be larger in size than ε₂ in both, and no such range is 0.05 eV wide. Within that stretch it comes nearest at 7.91 eV, where ε is 0.03 + 3.0i across c and −0.03 + 3.0i along c."]}, "run_times": {"this_property": ["r²SCAN single point with independent-particle optics (16 atoms, 288 k-points, 232 bands, k·p interpolation between the k-points): 3.0 min on 4 vCPUs (Intel Xeon)."]}}